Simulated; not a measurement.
{"material": "amorphous SiO₂/largely crystalline HfO₂ with an oxide layer of 75% Y and 25% W", "family": "dipole layers between amorphous silica and largely crystalline hafnia", "design": {"dopant": "Y", "codopant": "W", "share": 25}, "added_cations_1e14_per_cm2": {"W": 1.81, "Y": 5.44}, "method": "Learned potentials made this structure. NEP89 quenched the two films, and PET-MAD relaxed them, and then, with every mass set to 25 u, melted the middle of the stack at 5000 K, held it at 3200 K for 4.5 ps, cooled it to 1400 K in 9 ps and then to 100 K, and relaxed it. r²SCAN at 500 eV (PAW, Γ point, dipole correction) then relaxed it for up to 12 steps, towards 0.12 eV/Å. Atoms tagged 0 stayed where the potentials put them, and those tagged 2 moved as one body. The undoped stacks' and crystalline oxides' values were calculated beforehand in the DFT code, with the same PAW files. A threshold shift is the vacuum step of a blank, which is the same stack with a layer of HfO₂, less this stack's.", "check_against_measurements": "This method missed its check: for six elements, differences between mean shifts were 0.32 V off, where 0.25 was allowed and predicting no change gives 0.44. That supports a large change's direction, and not its size. The other quantities are unchecked. No measured shift was compared for W. Measured with Y alone, in other stacks: −0.14 V for 0.1 nm of its oxide, and −0.22 V for 0.7 nm (Zheng et al., IEEE Transactions on Electron Devices, 2022).", "limits": "There is no silicon channel, gate metal or fixed charge, and the layer was put at the interface by hand. The potentials have no explicit long-range electrostatics. PET-MAD's energies favour large dipoles more than r²SCAN's do, so it probably exaggerates differences between layers. The slab's free faces can set its gap. The melt's height is fixed by an assumed volume for each oxide, which the added thickness mostly repeats.", "note": "This is one small glass. Its step scatters from glass to glass by 0.6 to 1.2 V, depending on the layer, so only the mean of many is a prediction. A state's shares are as the DFT code divides it among the atoms, and another division would give other shares.", "zero_of_the_shifts": "The blank only adds HfO₂ to HfO₂, which should shift nothing, yet its vacuum step lies 0.26 ± 0.05 V from that of the stack with no layer, for an unknown cause. So the zero of these shifts is unsure by about that much, and those from the blank were mostly more negative than the measured ones.", "threshold_shift_of_all_cells_V": {"mean": -0.401, "standard_error": 0.072, "cells": 128, "mean_from_the_stack_with_no_layer": -0.137}, "r2SCAN": {"vacuum_step_hafnia_less_silica_eV": -1.557, "slab_gap_eV": 3.765, "highest_filled_state_shares": {"O": 0.95, "Si": 0.0, "Hf": 0.05, "W": 0.0, "Y": 0.0}, "lowest_empty_state_shares": {"O": 0.4, "Si": 0.0, "Hf": 0.03, "W": 0.53, "Y": 0.04}, "threshold_shift_V": -0.087, "largest_force_left_eV_per_angstrom": 0.075, "dopants": {"W": {"effective_coordination_number": 4.18, "oxygen_bond_angstrom": 1.805, "share_of_its_oxygens_on_Si": 0.0, "share_of_its_oxygens_on_Hf": 0.44}, "Y": {"effective_coordination_number": 5.35, "oxygen_bond_angstrom": 2.261, "share_of_its_oxygens_on_Si": 0.13, "share_of_its_oxygens_on_Hf": 0.7}}, "Si_O_Si_bridges": 46, "oxygens_on_one_Si": 4, "O_O_bonds": 0}, "structure_from_the_learned_potentials": {"cell_angstrom": [10.5, 10.5, 29.0], "elements": "O Si Si O O Si Si O O Si O O Si O O O O O Si O O O O O O O O O Si O O Si O O O Si Si O O O Si O O O Si O O Si O O Si Si Si O Si O O O O Si O O Si Si Si O Si Si O O O O O O Hf O Hf Hf O O O O Hf Hf O Hf O O O O O O Hf Hf O O Hf Hf O O Hf O O Hf Hf O O O O Hf Hf O O Hf O O Hf O O O O O Hf O O Hf O Hf O Hf O O O O Hf O O O Hf O O O O Hf O O O O O O O W O O Y Y Y Y O O O Y Y O W O O", "tags": "01110100000101101000111101010101000000001111011110100011100101011101100111221122212122111222121122112212222111121121112212121211122222121122112111111111111111111111111", "positions_angstrom": [[0.079, 10.281, 7.422], [8.959, 4.171, 11.135], [6.61, 5.788, 10.415], [1.204, 3.579, 9.603], [1.404, 2.57, 7.218], [7.018, 3.323, 8.887], [5.028, 10.358, 6.786], [2.867, 2.865, 5.108], [10.083, 4.404, 7.441], [9.795, 4.608, 5.83], [2.537, 8.238, 8.19], [7.703, 5.22, 11.447], [1.362, 2.436, 5.596], [8.691, 8.244, 11.426], [4.483, 0.407, 10.728], [9.0, 10.304, 5.263], [7.11, 7.122, 9.672], [5.268, 10.115, 8.365], [1.043, 3.939, 8.018], [8.203, 4.44, 5.479], [8.69, 9.124, 8.918], [5.251, 6.054, 11.393], [1.576, 1.296, 10.946], [0.937, 9.395, 9.751], [4.459, 1.349, 6.482], [10.497, 10.032, 12.099], [0.972, 0.906, 5.206], [4.245, 8.252, 10.297], [0.024, 10.211, 5.784], [10.34, 5.094, 11.329], [4.045, 9.175, 6.253], [4.952, 1.981, 10.662], [6.815, 3.069, 7.262], [0.403, 8.743, 5.263], [2.076, 5.134, 7.623], [9.358, 0.05, 8.474], [3.682, 5.298, 7.845], [0.218, 3.483, 5.069], [10.279, 6.094, 5.38], [7.656, 1.917, 5.143], [3.874, 6.694, 10.65], [0.396, 7.404, 12.485], [10.086, 5.369, 18.325], [3.619, 2.771, 10.134], [0.621, 7.326, 6.003], [3.784, 5.699, 9.399], [5.412, 2.598, 12.059], [5.083, 9.648, 9.932], [6.586, 9.486, 10.509], [2.228, 7.192, 5.792], [9.807, 8.617, 12.533], [4.264, 2.882, 5.954], [7.805, 0.562, 6.008], [8.265, 0.832, 7.553], [0.494, 0.156, 10.688], [6.168, 2.131, 9.576], [6.268, 4.74, 9.238], [6.435, 10.212, 6.004], [4.238, 3.925, 7.211], [0.891, 6.351, 11.354], [4.31, 6.599, 7.091], [0.831, 6.868, 9.849], [3.308, 7.849, 6.801], [2.12, 2.833, 10.77], [1.063, 8.064, 8.816], [9.792, 0.838, 9.801], [7.058, 3.302, 5.691], [7.803, 8.516, 10.125], [2.572, 6.363, 11.591], [5.545, 3.432, 5.074], [0.199, 7.421, 7.588], [2.194, 3.515, 12.239], [4.407, 7.237, 20.331], [7.318, 5.425, 19.068], [4.186, 3.76, 22.405], [0.304, 3.763, 23.879], [5.206, 8.972, 19.726], [5.096, 5.614, 19.287], [5.602, 5.515, 21.922], [3.072, 5.51, 22.117], [2.746, 0.258, 23.927], [8.338, 6.906, 16.691], [6.85, 2.009, 23.505], [8.016, 7.485, 18.753], [8.323, 5.51, 22.117], [6.851, 9.008, 23.505], [10.133, 4.816, 14.558], [1.306, 0.081, 19.012], [9.136, 8.754, 13.984], [7.995, 7.258, 23.929], [5.555, 3.763, 23.877], [5.599, 2.013, 21.92], [10.217, 5.793, 16.317], [1.601, 9.007, 23.507], [6.728, 4.516, 14.411], [9.678, 3.522, 20.266], [1.601, 5.509, 23.507], [4.188, 7.26, 22.406], [1.492, 7.73, 19.218], [9.342, 7.397, 20.287], [1.601, 2.009, 23.505], [0.305, 0.262, 23.878], [9.423, 0.268, 16.373], [9.438, 3.76, 22.405], [9.437, 7.261, 22.405], [0.304, 7.264, 23.881], [0.35, 2.014, 21.921], [3.266, 5.643, 18.52], [1.878, 3.333, 19.7], [0.166, 9.031, 19.857], [9.109, 8.829, 15.945], [3.073, 9.009, 22.117], [3.459, 7.631, 16.261], [3.479, 5.69, 16.424], [7.996, 0.258, 23.928], [4.675, 3.801, 20.164], [6.819, 5.509, 16.112], [6.969, 1.812, 15.578], [2.746, 7.256, 23.93], [3.072, 2.011, 22.116], [9.459, 8.881, 18.187], [8.322, 9.01, 22.117], [5.374, 8.579, 16.484], [2.747, 3.759, 23.931], [7.27, 2.28, 19.039], [9.436, 0.26, 22.404], [4.932, 1.782, 17.651], [5.397, 2.064, 19.685], [9.536, 0.322, 20.265], [4.186, 0.26, 22.404], [5.554, 0.264, 23.878], [0.352, 5.514, 21.923], [8.323, 2.011, 22.115], [5.554, 7.263, 23.88], [0.612, 1.928, 19.816], [0.351, 9.013, 21.921], [1.536, 10.479, 16.07], [7.231, 9.363, 16.734], [6.851, 5.509, 23.507], [5.601, 9.013, 21.922], [5.922, 7.378, 18.237], [5.287, 4.866, 17.206], [7.997, 3.759, 23.929], [8.62, 3.945, 18.643], [4.241, 9.39, 18.03], [3.463, 5.017, 14.537], [8.969, 3.073, 12.283], [10.499, 2.076, 14.768], [0.302, 7.726, 16.173], [7.148, 9.247, 19.478], [1.89, 2.596, 16.431], [5.255, 1.517, 15.879], [4.867, 10.322, 15.44], [8.49, 3.545, 9.644], [4.946, 4.325, 13.14], [1.604, 3.812, 14.364], [2.131, 8.865, 17.442], [8.296, 0.361, 18.316], [8.461, 4.231, 16.581], [10.067, 2.129, 17.973], [4.351, 2.564, 14.81], [8.551, 3.229, 14.347], [1.326, 5.427, 19.696], [4.551, 0.34, 20.272], [0.556, 1.43, 16.359], [1.582, 5.175, 16.369], [5.85, 7.03, 15.346]]}, "structure_after_r2SCAN": {"cell_angstrom": [10.5, 10.5, 29.0], "elements": "O Si Si O O Si Si O O Si O O Si O O O O O Si O O O O O O O O O Si O O Si O O O Si Si O O O Si O O O Si O O Si O O Si Si Si O Si O O O O Si O O Si Si Si O Si Si O O O O O O Hf O Hf Hf O O O O Hf Hf O Hf O O O O O O Hf Hf O O Hf Hf O O Hf O O Hf Hf O O O O Hf Hf O O Hf O O Hf O O O O O Hf O O Hf O Hf O Hf O O O O Hf O O O Hf O O O O Hf O O O O O O O W O O Y Y Y Y O O O Y Y O W O O", "tags": "01110100000101101000111101010101000000001111011110100011100101011101100111221122212122111222121122112212222111121121112212121211122222121122112111111111111111111111111", "positions_angstrom": [[0.079, 10.281, 7.422], [8.998, 4.15, 11.087], [6.643, 5.759, 10.389], [1.215, 3.55, 9.589], [1.404, 2.57, 7.218], [7.038, 3.293, 8.877], [5.028, 10.358, 6.786], [2.867, 2.865, 5.108], [10.083, 4.404, 7.441], [9.795, 4.608, 5.83], [2.537, 8.238, 8.19], [7.747, 5.202, 11.416], [1.362, 2.436, 5.596], [8.77, 8.182, 11.3], [4.524, 0.371, 10.738], [9.0, 10.304, 5.263], [7.134, 7.07, 9.6], [5.268, 10.115, 8.365], [1.043, 3.939, 8.018], [8.203, 4.44, 5.479], [8.672, 9.115, 8.849], [5.294, 6.05, 11.363], [1.618, 1.236, 10.874], [0.899, 9.35, 9.747], [4.459, 1.349, 6.482], [10.511, 10.013, 12.093], [0.972, 0.906, 5.206], [4.251, 8.234, 10.285], [0.024, 10.211, 5.784], [10.377, 5.067, 11.305], [4.045, 9.175, 6.253], [4.985, 1.939, 10.608], [6.815, 3.069, 7.262], [0.403, 8.743, 5.263], [2.076, 5.134, 7.623], [9.358, 0.05, 8.474], [3.682, 5.298, 7.845], [0.218, 3.483, 5.069], [10.279, 6.094, 5.38], [7.656, 1.917, 5.143], [3.902, 6.677, 10.643], [0.44, 7.386, 12.449], [10.08, 5.244, 18.178], [3.651, 2.702, 10.046], [0.621, 7.326, 6.003], [3.795, 5.677, 9.4], [5.455, 2.572, 11.989], [5.103, 9.619, 9.922], [6.604, 9.418, 10.492], [2.228, 7.192, 5.792], [9.829, 8.574, 12.451], [4.264, 2.882, 5.954], [7.805, 0.562, 6.008], [8.265, 0.832, 7.553], [0.496, 0.127, 10.675], [6.215, 2.07, 9.541], [6.254, 4.68, 9.261], [6.435, 10.212, 6.004], [4.238, 3.925, 7.211], [0.939, 6.313, 11.338], [4.31, 6.599, 7.091], [0.902, 6.815, 9.828], [3.308, 7.849, 6.801], [2.16, 2.772, 10.701], [1.072, 8.033, 8.814], [9.78, 0.813, 9.816], [7.058, 3.302, 5.691], [7.818, 8.469, 10.051], [2.615, 6.324, 11.597], [5.545, 3.432, 5.074], [0.199, 7.421, 7.588], [2.255, 3.453, 12.161], [4.428, 7.11, 20.164], [7.324, 5.304, 18.897], [4.192, 3.624, 22.228], [0.31, 3.626, 23.703], [5.206, 8.845, 19.545], [5.116, 5.482, 19.146], [5.607, 5.379, 21.746], [3.078, 5.374, 21.94], [2.752, 0.122, 23.751], [8.347, 6.784, 16.532], [6.856, 1.873, 23.329], [8.011, 7.372, 18.581], [8.329, 5.374, 21.941], [6.856, 8.872, 23.329], [10.149, 4.684, 14.441], [1.28, -0.037, 18.81], [9.073, 8.68, 13.856], [8.001, 7.122, 23.753], [5.561, 3.627, 23.701], [5.605, 1.876, 21.743], [10.231, 5.678, 16.178], [1.607, 8.871, 23.33], [6.751, 4.385, 14.296], [9.673, 3.384, 20.103], [1.606, 5.372, 23.331], [4.193, 7.124, 22.23], [1.496, 7.615, 19.038], [9.333, 7.279, 20.115], [1.606, 1.873, 23.329], [0.311, 0.126, 23.702], [9.448, 0.14, 16.238], [9.444, 3.624, 22.229], [9.443, 7.125, 22.229], [0.31, 7.128, 23.705], [0.356, 1.877, 21.745], [3.287, 5.518, 18.389], [1.877, 3.204, 19.536], [0.162, 8.902, 19.677], [9.106, 8.712, 15.806], [3.079, 8.873, 21.941], [3.462, 7.502, 16.108], [3.496, 5.569, 16.309], [8.002, 0.122, 23.751], [4.681, 3.665, 20.0], [6.827, 5.38, 15.984], [6.983, 1.677, 15.446], [2.751, 7.12, 23.753], [3.078, 1.875, 21.94], [9.452, 8.758, 18.022], [8.328, 8.874, 21.941], [5.368, 8.454, 16.301], [2.752, 3.623, 23.754], [7.257, 2.162, 18.88], [9.442, 0.124, 22.228], [4.926, 1.637, 17.487], [5.384, 1.934, 19.508], [9.538, 0.191, 20.092], [4.192, 0.124, 22.228], [5.56, 0.128, 23.702], [0.358, 5.378, 21.746], [8.329, 1.875, 21.939], [5.56, 7.127, 23.704], [0.608, 1.809, 19.644], [0.357, 8.877, 21.745], [1.566, 10.365, 15.866], [7.227, 9.228, 16.595], [6.857, 5.372, 23.33], [5.607, 8.877, 21.746], [5.92, 7.254, 18.069], [5.301, 4.725, 17.068], [8.002, 3.622, 23.753], [8.62, 3.814, 18.486], [4.245, 9.268, 17.846], [3.463, 4.897, 14.437], [9.01, 3.01, 12.186], [10.533, 1.951, 14.628], [0.302, 7.619, 16.016], [7.146, 9.134, 19.311], [1.897, 2.471, 16.339], [5.262, 1.388, 15.715], [4.887, 10.192, 15.249], [8.517, 3.54, 9.596], [4.957, 4.291, 13.048], [1.617, 3.696, 14.264], [2.124, 8.75, 17.253], [8.289, 0.247, 18.157], [8.468, 4.104, 16.435], [10.054, 2.02, 17.814], [4.358, 2.455, 14.669], [8.555, 3.085, 14.241], [1.337, 5.302, 19.528], [4.555, 0.207, 20.097], [0.577, 1.294, 16.216], [1.591, 5.07, 16.26], [5.838, 6.877, 15.195]]}, "run_times": ["melt and quench of 2 cells with the learned potential PET-MAD, 64 runs (167 atoms): 2,083 to 6,681 s each on 4 vCPUs (AMD EPYC, Intel Xeon).", "r²SCAN relaxation, 128 runs (167 atoms): 107 to 625 s each on 16 vCPUs (AMD EPYC, Intel Xeon).", "HSE06 single point, 4 runs (167 atoms): 434 to 575 s each on 16 vCPUs (AMD EPYC)."]}